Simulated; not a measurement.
{"formula": "NaFe2Cl6", "space_group": "C2", "property": "altermagnetism and spin splitting", "method": {"name": "r²SCAN+U+rVV10 (U = 2.5 eV on Fe)", "program": "dft", "known_error": "Its classing of a given order agreed with a second analysis for all 137 antiferromagnets in our tests, and r²SCAN overstated the largest splitting by 40% in the one metal that we set against photoemission (Yang et al., arXiv:2405.12575)."}, "notes": ["These values belong to the calculated collinear order, which may well not be the real one, and another order would have others.", "The remaining notes are on the crystal's structure and ground state.", "In our tests on five chlorides and bromides, the gap in r²SCAN with a U was up to 1.5 eV too narrow.", "r²SCAN+U+rVV10 can choose the wrong magnetic order, or give one to a crystal that really has none.", "With a U, an order of the d orbitals can distort a crystal far more than it really does."], "caution": "The crystal's structure or ground state is in some doubt; see the notes after the results.", "structure": {"cell": {"a": 12.719, "b": 11.504, "c": 6.485, "beta": 100.41}, "sites": [["Na", "2a", 0, 0, 0], ["Na", "2b", 0, 0.2057, 0.5], ["Fe", "4c", 0.1943, 0.5188, 0.5404], ["Fe", "4c", 0.2032, 0.6983, 0.031], ["Cl", "4c", 0.1172, 0.1849, 0.8862], ["Cl", "4c", 0.1168, 0.8413, 0.8436], ["Cl", "4c", 0.1295, 0.019, 0.3956], ["Cl", "4c", 0.1321, 0.3655, 0.3616], ["Cl", "4c", 0.1336, 0.6762, 0.3531], ["Cl", "4c", 0.1356, 0.5221, 0.8465]], "relaxed_in": "r²SCAN+U+rVV10 (U = 2.5 eV on Fe)", "starting_structure": "a calculated one from the Alexandria database"}, "values": {"is_altermagnet": true, "largest_spin_moment_within_a_sphere_μB": 3.88, "wave_type": "d", "mean_splitting_in_the_top_1_eV_of_filled_states_eV": 0.008, "mean_splitting_in_the_bottom_1_eV_of_empty_states_eV": 0.004, "largest_splitting_in_those_filled_states_eV": 0.054, "is_clearly_below_other_sorts_of_order": false, "best_other_order_less_best_altermagnet_meV_per_magnetic_atom": 0.3}, "ground_state": {"method": "r²SCAN+U+rVV10", "program": "dft", "energy_above_hull_meV_per_atom": 71, "magnetic_order": "antiferromagnetic", "kind_of_order_is_decided_in_this_method": false}, "notes_on_the_results": {"notes": ["In the calculated order, spins are opposed in all of the Fe1–Fe2 pairs at 3.78 Å and in all at 3.92 Å. An element's sites are numbered as they come in the structure. The real crystal's pattern can be another.", "It is an altermagnet, of d-wave type. No translation or inversion takes one spin's atoms to the other's, but a twofold rotation does. So the two spins' bands are split, with a sign that changes across two surfaces through Γ. Of the orders that were searched, the best that isn't an altermagnet lies within 0.5 meV per Fe of it, which is too close to rank. An order that alternates from cell to cell is no altermagnet. For each of the 5 distinct ways to double the cell, the one that is most like this order was also run, with no atom moved from this order's own relaxed structure. The lowest of those, which alternates across the (1 −1 0) planes, lies within 0.5 meV per Fe of it, which is too close to rank. The energy that is given for the best other order counts the lowest of the doubled cells too.", "The splittings leave out spin–orbit coupling, and are between each band and the same band of the other spin at its k-point. A mean splitting is over a mesh of 251 k-points that is skewed to keep off the planes where symmetry allows no splitting. The largest splitting found in the top 1 eV of the filled states is 0.054 eV, between −0.87 and −0.82 eV from the valence top, at the zone-boundary point k = (0.5, 0.5, 0). Bands are paired in order of energy, which understates a splitting where they cross. Here k is in the reciprocal axes of the conventional cell.", "Its class and wave type belong to the distorted crystal, and can be others in space group C2/c, with which the relaxation began.", "The remaining notes are on the crystal's structure and ground state.", "The crystal's relaxation began in space group C2/c with 18 atoms in the primitive cell, and didn't keep that symmetry.", "The magnetic order is undecided, since the lowest states are too close to rank with confidence."]}, "run_times": {"this_property": ["r²SCAN+U+rVV10 single point with band energies (18 atoms, 96 k-points, bands at 125 k-points, spin-polarised): 54 s on 16 vCPUs (AMD EPYC).", "r²SCAN+U+rVV10 single point, 6 runs (spin-polarised): from 52 s (18 atoms, 64 k-points) to 3.2 min (36 atoms, 32 k-points) on 16 vCPUs (Intel Xeon), summing to 14 min.", "Together these used 3.9 vCPU-hours."]}}